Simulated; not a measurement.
{"formula": "Sb2TeS5", "space_group": "Cmcm", "property": "effective masses", "method": {"name": "r²SCAN+rVV10 without spin–orbit coupling or phonons, as the bare bands' conductivity masses, averaged over each edge's carriers at 300 K", "program": "The DFT code and BoltzTraP2 26.3.1", "known_error": "In our tests against HSE06 with spin–orbit coupling, r²SCAN's mean masses were 8% off for the electrons of 12 semiconductors and 13% off for the holes of nine, which were mostly too light."}, "notes": ["The layers lie in the ac plane.", "A carrier's mass is the harmonic mean over directions.", "The distance to the next band is the least at one k-point, among the states within 0.1 eV of the edge.", "Coordinates of k are in the reciprocal axes of the conventional cell.", "The remaining notes are on the crystal's structure and ground state.", "Without spin–orbit coupling, a narrow gap in r²SCAN+rVV10 of a compound of Sb, Te, Hg or Tl can be too wide as well as too narrow."], "structure": {"cell": {"a": 5.376, "b": 14.383, "c": 12.362}, "sites": [["Sb", "8f", 0, 0.1677, 0.0648], ["Te", "4c", 0, 0.8305, 0.25], ["S", "4c", 0, 0.289, 0.25], ["S", "8f", 0, 0.0589, 0.609], ["S", "8f", 0, 0.3082, 0.5488]], "relaxed_in": "r²SCAN+rVV10", "starting_structure": "a calculated one from the Alexandria database"}, "values": {"electron_mass_mₑ": 0.14, "electron_masses_by_direction_mₑ": {"along a": 0.05, "along c": 0.72, "along b": 8.8}, "electron_mass_within_layers_mₑ": 0.093, "electron_density_of_states_mass_mₑ": 0.74, "effective_density_of_conduction_states_at_300_K_per_cm3": 1.6e+19, "conduction_bottom_at": "near k = (0.51, 0.12, 0)", "distance_to_the_next_conduction_band_eV": 0.15, "hole_mass_mₑ": 0.43, "hole_masses_by_direction_mₑ": {"along a": 0.17, "along b": 1.4, "along c": 2.3}, "hole_mass_within_layers_mₑ": 0.32, "hole_density_of_states_mass_mₑ": 1.4, "effective_density_of_valence_states_at_300_K_per_cm3": 4.2e+19, "valence_top_at": "near k = (0.4, 1, 0)", "distance_to_the_next_valence_band_eV": 0.0}, "ground_state": {"method": "r²SCAN+rVV10", "program": "dft", "energy_above_hull_meV_per_atom": 120, "magnetic_order": "none"}, "run_times": {"this_property": ["r²SCAN+rVV10 single point with band energies, 7 runs (16 atoms, 72 k-points): from 7 s (bands at 2 k-points) to 33 s (bands at 320 k-points) on 16 vCPUs (AMD EPYC), summing to 2.4 min.", "BoltzTraP2, band interpolation and Boltzmann transport (16 atoms, 6 bands, 654 irreducible k-points): 14 s on 4 vCPUs (Intel Xeon).", "Together these used 39 vCPU-minutes."]}}